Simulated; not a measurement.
{"formula": "LiInS2", "space_group": "Pna2_1", "property": "the gap and the moments in a hybrid functional", "method": {"name": "a hybrid functional, starting from the crystal as relaxed in r²SCAN", "program": "dft", "settings": {"hybrid": "PBE0"}, "run_in": "PBE0", "as_run": ["The DFT code calculated the crystal as relaxed in r²SCAN, with no atom moved, in PBE0, which has 25% exact exchange at every range, with the rest of exchange and correlation from PBE."], "in_general": "Bands and any moments are made self-consistent in the hybrid from the ground state's magnetic order, with atoms held and without spin–orbit coupling. The less a crystal screens, the more exact exchange it needs. In our tests against 125 nonmagnetic solids' measured gaps, HSE06 was mostly nearer where PBE0 gave under 5 eV, which averaged 0.5 too wide. PBE0 was nearer above. Beyond 6.5 eV both fell short. The DFT code gives the levels and the moments, and our own scripts find the band edges among them."}, "notes": ["The DFT code calculated the crystal as relaxed in r²SCAN, with no atom moved, in PBE0, which has 25% exact exchange at every range, with the rest of exchange and correlation from PBE."], "structure": {"cell": {"a": 6.934, "b": 8.095, "c": 6.527}, "sites": [["Li", "4a", 0.0852, 0.1242, 0], ["In", "4a", 0.0812, 0.6256, 0.0019], ["S", "4a", 0.081, 0.6279, 0.3818], ["S", "4a", 0.083, 0.1231, 0.3751]], "relaxed_in": "r²SCAN", "starting_structure": "a measured one from the Crystallography Open Database"}, "values": {"band_gap_by_PBE0_in_eV": 4.0}, "notes_on_the_results": {"notes": ["Band gap (PBE0): 4.00 eV, direct, at Γ. r²SCAN's own gap is 2.76 eV, and direct."]}, "run_times": {"this_calculation": ["PBE0 single point with band energies (16 atoms, 36 k-points, bands at 4 k-points): 34 s on 16 vCPUs (AMD EPYC)."]}}